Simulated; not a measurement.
{"property": "hyperfine couplings of a paramagnetic defect, as ESR and ENDOR would see them", "host": "silicon", "formula": "Si", "defect": "Te on a site of Si next to an interstitial O", "symbol": "Te_Si–O_i", "charge": 1, "spin_S": "1/2", "method": "Every coupling is calculated by DFT, and not measured, in the plane-wave PAW program VASP 6.6.1 (a patched build), with the tensors as in Szász, Hornos, Marsman and Gali (Phys. Rev. B 88, 075202). Each is under its method's name: the screened hybrid HSE06; DD-PBE0, an unscreened hybrid with a share of 1/ε∞ = 0.089 of exact exchange (with ε∞ from HSE06 in our DFT code); the meta-GGA r²SCAN; or the GGA PBEsol. With less exact exchange a trapped carrier tends to spread further. The cell has 216 sites, on r²SCAN's lattice from our DFT code, with the Γ point alone, a cutoff of 400 eV and the PAW files O, Si_GW and Te_GW. The starting structure and the spin came from an earlier search over sites, shapes and spins, in r²SCAN and HSE06 in our DFT code. HSE06 relaxed it at that spin, aiming at forces under 0.05 eV/Å. Each method was then made self-consistent at that one structure and spin, from HSE06's orbitals. To show the one k-point's error, which is probably smaller in the hybrids, PBEsol was also run on a 2×2×2 Monkhorst–Pack mesh. The contact term includes VASP's perturbative term for the core's polarisation at O, which VASP finds with a GGA's potential in every method. It leaves out the frozen core's polarisation at Si and Te. The calculation is scalar-relativistic, with no spin–orbit coupling, and so has no g shift and no orbital term. It has no vibrations either. Nuclear spins, moments and abundances are from EasySpin's table, after Stone (IAEA INDC(NDS)-0658 and 0650).", "lab_check": "For nuclei other than transition-metal guests' own, the method passed its check against 73 measured couplings of 45 centres: HSE06's median error in a coupling's size was 7%, with 65 within 30%. DD-PBE0's was 7%, r²SCAN's 10% and PBEsol's 19%. HSE06's median error in 16 measured quadrupole couplings' sizes was 8%, and 58 of 71 centres had the point group of their source's model. Signs weren't checked, and many of the measured values were read from abstracts or from others' tables. Another 8 measured centres have no finished calculation.", "known_error": "In tests in HSE06 on a few centres, the largest coupling of the atom with the most spin changed by up to 7% in a cell twice as large (5 centres, in SiC, AlN, Si₃N₄ and HfO₂), by up to 3% with a higher cutoff and finer grids (9 centres), and by under 1% when relaxed further (10). In the first two of those tests, weaker couplings changed by up to 11% and 6%. All of those were at the Γ point. For five more centres in smaller cells of InGaZnO₄, In₂O₃ and ZnO, three of them at a mean-value point, the higher cutoff and finer grids changed none by over 4%. In narrower gaps the spin reaches further, and the errors are larger: for Se⁺ in Si, in PBEsol, 512 sites on a mesh changed the nearest Si's coupling by about 20%, and a weaker one by over a factor of two. Each PAW file was tested on a few small radicals or free ions, against all-electron X2C in PySCF in the same functional, with the coupling's operator by our own code. Each isotope below has VASP's error in a for the worst test with s-like spin, and for the worst with pure p or d spin, whose a comes from polarisation alone, where there was such a test. Those errors are percentages of the all-electron HSE06 value, and a positive one lies on the side away from zero. With p or d spin, much of r²SCAN's and PBEsol's difference from HSE06 in a is this error in the core's treatment, so b and the atoms' spins compare the functionals more fairly. The field gradients weren't tested in that way. Quadrupole couplings of B, Zn, Ga, Ge and In may be somewhat off. Searching 61 defects again, with three times the random moves, found a lower state at 7 of their 183 stable charges (4%).", "definitions": "Couplings are for H = S·A·I, with the state's whole spin S, and include the sign of the isotope's magnetic moment. The isotropic part a is the contact term. The axial part b is half of the dipolar principal value of largest size, so an axial tensor has a + 2b along its axis and a − b across it. At g = 2, 28.0 MHz splits a line by 1 mT. Vzz is the electric field gradient's principal value of largest size, and η is |Vxx − Vyy|/|Vzz|. In the methods other than HSE06, b and Vzz are from the principal values whose axes lie nearest to HSE06's. An atom's spin is the net spin, in electrons, of all the space that is nearer to it than to any other atom, so a vacancy's is shared among its neighbours. The parts by angular momentum are those within its PAW sphere, which misses much of a diffuse orbital and can take in some of a neighbour's. Places are in Å from the defect's middle. They and the axes are in the Cartesian frame of the primitive cell below. A small v is a vacancy.", "notes": ["In HSE06 21% of the net spin lies on the half of the cell's atoms that are furthest from the defect and from its main spins, so its couplings probably depend on the cell's size."], "structure_in_HSE06": {"in_words": "One Te lies on a 4-fold site of Si, with 4 Si at 2.58 to 2.68 Å and 1 O at 3.01 Å. One O lies between the sites, with 2 Si at 1.60 to 1.63 Å. Those two atoms are 3.00 Å apart. Of the host's other atoms, these have drawn apart: Si–Si from 2.36 to 3.17 Å.", "atoms_as_element_x_y_z_spin": ["Te -1.05 -0.24 1.04 0.02", "O 1.05 0.24 -1.04 0.00", "Si 0.32 1.48 -0.33 0.04", "Si 2.06 -0.53 -2.07 0.00", "Si -2.50 1.33 2.49 0.07", "Si 0.67 -1.78 2.40 0.12", "Si -2.41 -1.78 -0.67 0.12", "Si 3.32 -1.73 -0.53 0.00", "Si 0.52 -1.73 -3.33 0.00", "Si 1.85 2.58 1.01 0.01", "Si -1.01 2.58 -1.85 0.01", "Si 3.26 1.07 -3.27 0.00"]}, "spin_on_all_atoms_by_element": {"HSE06": {"O": 0.0, "Si": 0.98, "Te": 0.02}, "DD-PBE0": {"O": 0.01, "Si": 0.97, "Te": 0.02}, "r²SCAN": {"O": 0.01, "Si": 0.98, "Te": 0.01}, "PBEsol": {"O": 0.01, "Si": 0.97, "Te": 0.03}, "PBEsol on the mesh": {"O": 0.01, "Si": 0.97, "Te": 0.03}}, "isotopes": {"¹²⁵Te": {"I": "1/2", "γ/2π_MHz/T": -13.545, "natural_abundance_percent": 7.07, "tests_on_radicals": {"with s-like spin": {"all_electron_a_in_HSE06_MHz": -3150, "VASP's_error_percent": {"HSE06": -4, "r²SCAN": -17, "PBEsol": 0}}, "with pure p spin": {"all_electron_a_in_HSE06_MHz": 307, "VASP's_error_percent": {"HSE06": 92, "r²SCAN": 212, "PBEsol": 50}}, "VASP's_error_in_b_in_HSE06_percent": 3}}, "¹⁷O": {"I": "5/2", "γ/2π_MHz/T": -5.774, "Q_barn": -0.0256, "natural_abundance_percent": 0.038, "tests_on_radicals": {"with s-like spin": {"all_electron_a_in_HSE06_MHz": -275, "VASP's_error_percent": {"HSE06": 3, "r²SCAN": 15, "PBEsol": 6}}, "with pure p spin": {"all_electron_a_in_HSE06_MHz": -58.8, "VASP's_error_percent": {"HSE06": 5, "r²SCAN": 69, "PBEsol": 19}}, "VASP's_error_in_b_in_HSE06_percent": 2}}, "²⁹Si": {"I": "1/2", "γ/2π_MHz/T": -8.465, "natural_abundance_percent": 4.6832, "tests_on_radicals": {"with s-like spin": {"all_electron_a_in_HSE06_MHz": -416, "VASP's_error_percent": {"HSE06": 1, "r²SCAN": -5, "PBEsol": 2}}, "with pure p spin": {"all_electron_a_in_HSE06_MHz": -145, "VASP's_error_percent": {"HSE06": 3, "r²SCAN": -15, "PBEsol": 8}}, "VASP's_error_in_b_in_HSE06_percent": -1}}}, "about_the_shells": "No symmetry was imposed on the runs. The approximate point group has those of the crystal's operations that keep the nearby atoms within 0.07 Å (0.2 Å in a flexible network, if its bonds match), and the main spins and their couplings within 15%, in HSE06 or on a mesh if one was run. Spins and tensors are averaged over it, since the supercell and its k-point often have less symmetry than the defect. Where they split like nuclei by more than that, the group found is too low. A shell is the nuclei of one element that lie about as far from the defect's middle and whose principal values match within about 5% of the largest, by symmetry or by chance. Its values are their mean, and its place, neighbours and axis are those of one of them. Only the defect's own atoms, those with the most spin and the most strongly coupled are given, and none that lies nearly as close to the defect's image in the next cell. The values are for one frozen structure, whose spin can be gathered on fewer atoms than ESR finds. A real centre that hops or tunnels between like distortions shows their average, and one on another of the host's sites may differ.", "approximate_point_group": "Cs", "shells": [{"nucleus": "¹²⁵Te", "count": 1, "role": "the defect's own", "place_Å": "-1.05 -0.24 1.04", "from_the_nearest_atom_with_the_most_spin_Å": 2.68, "neighbours": "4 Si at 2.58 to 2.68 Å", "spin_on_each_atom": {"HSE06": 0.019, "DD-PBE0": 0.022, "r²SCAN": 0.013, "PBEsol": 0.025, "PBEsol on the mesh": 0.028}, "spin_in_its_sphere_in_HSE06": {"s": 0.04, "p": -0.023, "d": 0.004}, "isotropic_a_MHz": {"HSE06": -3176, "DD-PBE0": -2886, "r²SCAN": -2973, "PBEsol": -2370, "PBEsol on the mesh": -2212}, "axial_b_MHz": {"HSE06": 20.1, "DD-PBE0": 13.8, "r²SCAN": 21.3, "PBEsol": 7.57, "PBEsol on the mesh": 5.64}, "principal_values_in_HSE06_MHz": [-3215, -3178, -3136]}, {"nucleus": "¹⁷O", "count": 1, "role": "the defect's own", "place_Å": "1.05 0.24 -1.04", "from_the_nearest_atom_with_the_most_spin_Å": 4.02, "neighbours": "2 Si at 1.60 to 1.63 Å", "spin_on_each_atom": {"HSE06": 0.004, "DD-PBE0": 0.005, "r²SCAN": 0.005, "PBEsol": 0.005, "PBEsol on the mesh": 0.005}, "spin_in_its_sphere_in_HSE06": {"p": 0.002}, "isotropic_a_MHz": {"HSE06": -0.03, "DD-PBE0": 0.02, "r²SCAN": -0.01, "PBEsol": -0.04, "PBEsol on the mesh": -0.2}, "core's_part_of_a_in_HSE06_MHz": 0.41, "axial_b_MHz": {"HSE06": -0.57, "DD-PBE0": -0.6, "r²SCAN": -0.64, "PBEsol": -0.61, "PBEsol on the mesh": -0.48}, "principal_values_in_HSE06_MHz": [-1.16, 0.54, 0.53], "axis_of_b_in_HSE06": "0.19 0.96 -0.19", "quadrupole_coupling_eQVzz/h_MHz": {"HSE06": -5.28, "DD-PBE0": -5.13, "r²SCAN": -5.03, "PBEsol": -4.88, "PBEsol on the mesh": -4.93}, "η_in_HSE06": 0.22}, {"nucleus": "²⁹Si", "count": 2, "role": "the one with the most spin in HSE06", "place_Å": "0.67 -1.78 2.40", "neighbours": "3 Si at 2.32 to 2.35 Å and 1 Te at 2.68 Å", "spin_on_each_atom": {"HSE06": 0.122, "DD-PBE0": 0.112, "r²SCAN": 0.124, "PBEsol": 0.092, "PBEsol on the mesh": 0.087}, "spin_in_its_sphere_in_HSE06": {"s": 0.004, "p": 0.042}, "isotropic_a_MHz": {"HSE06": -28.0, "DD-PBE0": -22.5, "r²SCAN": -37.1, "PBEsol": -17.9, "PBEsol on the mesh": -23.7}, "axial_b_MHz": {"HSE06": -13.4, "DD-PBE0": -12.5, "r²SCAN": -14.0, "PBEsol": -10.3, "PBEsol on the mesh": -9.66}, "principal_values_in_HSE06_MHz": [-54.8, -14.7, -14.6], "axis_of_b_in_HSE06": "0.60 -0.56 0.57"}, {"nucleus": "²⁹Si", "count": 2, "place_Å": "-6.35 -5.72 0.88", "from_the_nearest_atom_with_the_most_spin_Å": 5.78, "neighbours": "4 Si at 2.35 to 2.36 Å", "spin_on_each_atom": {"HSE06": 0.006, "DD-PBE0": 0.006, "r²SCAN": 0.006, "PBEsol": 0.006, "PBEsol on the mesh": 0.007}, "spin_in_its_sphere_in_HSE06": {"s": 0.002, "p": 0.001}, "isotropic_a_MHz": {"PBEsol": -23.7, "PBEsol on the mesh": -17.1}, "axial_b_MHz": {"HSE06": -0.34, "DD-PBE0": -0.35, "r²SCAN": -0.37, "PBEsol": -0.32, "PBEsol on the mesh": -0.32}, "principal_values_in_HSE06_MHz": [-23.4, -22.5, -22.4], "axis_of_b_in_HSE06": "0.62 0.53 -0.57"}, {"nucleus": "²⁹Si", "count": 2, "place_Å": "-0.89 -5.72 -4.57", "from_the_nearest_atom_with_the_most_spin_Å": 5.75, "neighbours": "4 Si at 2.35 to 2.36 Å", "spin_on_each_atom": {"HSE06": 0.006, "DD-PBE0": 0.006, "r²SCAN": 0.007, "PBEsol": 0.006, "PBEsol on the mesh": 0.007}, "spin_in_its_sphere_in_HSE06": {"s": 0.002, "p": 0.001}, "isotropic_a_MHz": {"PBEsol": -22.6, "PBEsol on the mesh": -16.0}, "axial_b_MHz": {"HSE06": -0.39, "DD-PBE0": -0.37, "r²SCAN": -0.42, "PBEsol": -0.31, "PBEsol on the mesh": -0.37}, "principal_values_in_HSE06_MHz": [-23.2, -22.0, -22.0], "axis_of_b_in_HSE06": "0.65 -0.53 -0.55"}, {"nucleus": "²⁹Si", "count": 1, "place_Å": "-2.50 1.33 2.49", "from_the_nearest_atom_with_the_most_spin_Å": 4.44, "neighbours": "3 Si at 2.33 to 2.34 Å and 1 Te at 2.58 Å", "spin_on_each_atom": {"HSE06": 0.068, "DD-PBE0": 0.063, "r²SCAN": 0.068, "PBEsol": 0.053, "PBEsol on the mesh": 0.053}, "spin_in_its_sphere_in_HSE06": {"s": 0.001, "p": 0.021, "d": 0.001}, "isotropic_a_MHz": {"r²SCAN": -13.4, "PBEsol": -7.71, "PBEsol on the mesh": -10.4}, "axial_b_MHz": {"HSE06": -7.13, "DD-PBE0": -6.67, "r²SCAN": -7.58, "PBEsol": -5.36, "PBEsol on the mesh": -5.35}, "principal_values_in_HSE06_MHz": [-22.0, -0.8, -0.53], "axis_of_b_in_HSE06": "-0.56 0.61 0.56"}, {"nucleus": "²⁹Si", "count": 2, "place_Å": "-6.35 -0.27 -4.58", "from_the_nearest_atom_with_the_most_spin_Å": 5.75, "neighbours": "4 Si at 2.35 to 2.36 Å", "spin_on_each_atom": {"HSE06": 0.009, "DD-PBE0": 0.008, "r²SCAN": 0.009, "PBEsol": 0.007, "PBEsol on the mesh": 0.007}, "spin_in_its_sphere_in_HSE06": {"s": 0.002, "p": 0.002}, "isotropic_a_MHz": {"HSE06": -19.1, "DD-PBE0": -18.4, "r²SCAN": -18.7, "PBEsol": -18.7, "PBEsol on the mesh": -14.4}, "axial_b_MHz": {"HSE06": -0.55, "DD-PBE0": -0.51, "r²SCAN": -0.58, "PBEsol": -0.41, "PBEsol on the mesh": -0.43}, "principal_values_in_HSE06_MHz": [-20.2, -18.7, -18.4], "axis_of_b_in_HSE06": "-0.47 0.79 -0.39"}, {"nucleus": "²⁹Si", "count": 2, "caution": "Some of these results are doubtful; see the notes after them.", "place_Å": "-4.99 -1.63 -3.22", "from_the_nearest_atom_with_the_most_spin_Å": 3.63, "neighbours": "4 Si at 2.35 to 2.36 Å", "spin_on_each_atom": {"HSE06": 0.012, "DD-PBE0": 0.012, "r²SCAN": 0.012, "PBEsol": 0.011, "PBEsol on the mesh": 0.009}, "spin_in_its_sphere_in_HSE06": {"s": 0.002, "p": 0.001, "d": 0.001}, "isotropic_a_MHz": {"HSE06": -15.6, "DD-PBE0": -14.4, "r²SCAN": -14.9, "PBEsol": -12.5, "PBEsol on the mesh": -8.32}, "axial_b_MHz": {"HSE06": -0.59, "DD-PBE0": -0.53, "r²SCAN": -0.63, "PBEsol": -0.44, "PBEsol on the mesh": -0.26}, "principal_values_in_HSE06_MHz": [-16.8, -15.5, -14.5], "notes_on_the_results": {"caution": ["Between the one k-point and the mesh, PBEsol differs by over a third in this shell's largest hyperfine coupling, so every method is rough there."]}}], "agreement_between_methods": {"about": "Each is against HSE06. The overlap is 1 − Σ|s − s′|/Σ(|s| + |s′|) over all atoms, and is 1 where their spins are the same. The counts and the mean are over the shells above that have a principal value of 5 MHz or more in HSE06, and the mean is of the changes' sizes, in the principal value whose axis lies nearest to that of HSE06's largest.", "DD-PBE0": {"overlap_of_the_atoms'_spins": 0.97, "shells_with_the_same_sign_of_a": "7 of 7", "same_strongest_shell": true, "mean_change_in_the_largest_principal_value_percent": 7}, "r²SCAN": {"overlap_of_the_atoms'_spins": 0.97, "shells_with_the_same_sign_of_a": "7 of 7", "same_strongest_shell": true, "mean_change_in_the_largest_principal_value_percent": 9}, "PBEsol": {"overlap_of_the_atoms'_spins": 0.91, "shells_with_the_same_sign_of_a": "7 of 7", "same_strongest_shell": true, "mean_change_in_the_largest_principal_value_percent": 14}}, "host_crystal": {"space_group": "Fd-3m", "primitive_cell_Å": ["0.0000 2.7221 -2.7221", "-2.7221 -2.7221 0.0000", "0.0000 2.7221 2.7221"], "supercell_matrix": [[-3, -6, -3], [-3, 0, 3], [-3, 0, -3]], "nearest_image_Å": 16.3}, "run_times": ["a rough start in PBEsol or PBEsol+U, an HSE06 relaxation, and the couplings in HSE06 and then in the three other methods, and in PBEsol on a mesh, in VASP (217 atoms): 8,005 s on 32 vCPUs (AMD EPYC)."]}